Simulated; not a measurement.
{"formula": "Ti6GaC4", "space_group": "Cmcm", "property": "vacancy", "of": {"defect": "C vacancy", "site": ["C", "8f", 0, 0.3613, 0.0402], "charge": 0}, "method": {"name": "r²SCAN supercell, relaxed in a fixed cell", "program": "dft", "known_error": "In 25 pure metals the vacancy's energy was 0.3 eV from the measured one on average and up to 1.1 eV off; no alloy or metallic compound was checked, and of magnetic compounds only two oxides, whose O vacancies were 0.3 and 0.9 eV too high."}, "notes": ["It is in a supercell of 110 atoms that repeats every 9.4 Å.", "In the compound the chemical potential of C is at most its element's, and wherever it is lower, the vacancy costs less by as much.", "An element's sites are numbered in the order in which the structure lists them."], "structure": {"cell": {"a": 3.119, "b": 10.347, "c": 16.3}, "sites": [["Ti", "4a", 0, 0, 0], ["Ti", "4c", 0, 0.1413, 0.25], ["Ti", "8f", 0, 0.274, 0.5774], ["Ti", "8f", 0, 0.465, 0.1479], ["Ga", "4c", 0, 0.8398, 0.25], ["C", "8f", 0, 0.091, 0.1217], ["C", "8f", 0, 0.3613, 0.0402]], "relaxed_in": "r²SCAN", "starting_structure": "a calculated one from the Alexandria database"}, "values": {"formation_energy_with_its_atom_put_in_its_element_eV": 1.96, "the_same_with_no_atom_moved_eV": 2.52, "element_as": "graphite (space group P6_3/mmc)", "change_of_net_moment_muB": 0.0}, "ground_state": {"method": "r²SCAN", "program": "dft", "energy_above_hull_meV_per_atom": 16, "magnetic_order": "none"}, "notes_on_the_results": {"notes": ["Of the sites that DFT relaxed, the cheapest is C2.", "Relaxing moves the nearest atoms: 6 Ti by 0.10 Å outwards on average.", "A learned potential (PET-OMat) gave DFT its first guesses, and found no other low minimum by pushing the atoms around this vacancy. Also relaxed: C1, 0.42 eV higher (its largest move is Ti's 0.12 Å). That comparison is only on the relaxation's coarser k-points."]}, "run_times": {"this_property": ["The learned potential PET-OMat, relaxations of a supercell with a vacancy (109 atoms, 2 defect positions): 28 s on 16 vCPUs (Intel Xeon).", "r²SCAN relaxation in a fixed cell, 3 runs (16 k-points, 4 steps): from 72 s (110 atoms) to 85 s (109 atoms) on 16 vCPUs (AMD EPYC), summing to 4.0 min.", "r²SCAN single point, 8 runs: from 21 s (22 atoms, 540 k-points) to 4.2 min (109 atoms, 108 k-points) on 16 vCPUs (AMD EPYC), summing to 18 min.", "r²SCAN single point (22 atoms, 80 k-points): 16 s on 4 vCPUs (AMD EPYC).", "Together these used 6.0 vCPU-hours.", "Its runs, timed or not, include those on the perfect crystal, but not any shared ones behind its element's energy."]}}